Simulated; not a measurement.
{"fragment": "AlClF", "formula": "AlClF", "face": "RuAl(110)", "about": "Part of a network of reactions for the thermal atomic layer deposition of RuAl on itself. The slab was cut from the crystal at rev-vdW-DF2's lattice (a = 2.993 Å), and is 6.3 Å thick, with its lowest 50% of atoms held and Al and Ru outermost. In rev-vdW-DF2 its surface energy is 42% above that of the lowest face that was tried, (100), at chemical potentials midway between those of the film's equilibria with its two neighbouring solids. In rev-vdW-DF2's tests of this slab with Cl, CO and an adatom, a finer k-mesh than the energies' moved an energy of adsorption by up to 0.007 eV (0.4%), a wider cell (where the site was the same) by 0.01 eV (0.6%), and more held layers by 0.05 eV (2.7%), where the percentages are of those energies' mean size. The clean slab has no moment in rev-vdW-DF2, but r²SCAN+rVV10 has a magnetic state that is 1 meV an atom lower, which isn't used.", "method": "Plane-wave PAW DFT. rev-vdW-DF2 made the structures and vibrations, from starts that learned potentials proposed, and r²SCAN+rVV10, optB88-vdW and RPBE are single points on those structures. optB88-vdW is close kin to rev-vdW-DF2, so their agreement shows little, and RPBE has no dispersion, so it binds large fragments too weakly. A star marks what is adsorbed. Each fragment is alone in its cell on a clean face, where a film that grows is crowded and rough. Energies are electronic, with no zero-point energy unless they say so. The slab is Al32Ru32, with its lowest 32 atoms held, in a cell of 1.01 nm² by 22.5 Å, with a dipole correction. Its k-mesh is 2×2 shifted for structures and 3×3 for energies, which are extrapolated from a Gaussian smearing of 0.2 eV. Each energy had a search for lower electronic states. rev-vdW-DF2's also tested for a magnet, and the other methods have spin only where it found one. Free molecules and solids were relaxed in rev-vdW-DF2 too, in cells and meshes of their own, and each method has one cutoff for them and the slab. Atoms count as bonded within 1.22 times the sum of their covalent radii plus 0.1 Å, and hollows of different stacking aren't told apart. Wavenumbers are with the slab held still, so by the reduced mass the stretch of a bond to one of its atoms is too low, by up to about half where that atom is much the lighter.", "search": "The learned potential PET-MAD relaxed 112 starts, which were made by docking it at random sites. It then tried 64 changes to the lowest. Another learned potential relaxed 144 more starts. DFT relaxed 5 of the proposed structures.", "known_errors": ["Against 9 binding energies of H, O and small molecules on Ru, Rh and Ir, derived from measurements, the mean absolute error was 0.33 eV (29% of the mean size) in rev-vdW-DF2, 0.49 (43%) in r²SCAN+rVV10, 0.33 (29%) in optB88-vdW and 0.29 (25%) in RPBE. In rev-vdW-DF2, all of them were too strong. RPBE's error is mostly that of NH₃ and two alkanes, which it binds too weakly or not at all. In rev-vdW-DF2, 7 differences between them of over 0.2 eV (0.61 on average) were 25% off, and 100% had the right sign. So rev-vdW-DF2 missed our pass mark (0.2 eV and 25%, with differences under 50% off and 85% right in sign). Trends between faces are barely tested. No measured case had a halogen, a precursor or a large ligand, or was on Mo or a compound.", "In all 26 whole reactions that were checked against tabulated enthalpies (of metal halides, carbonyls and RuO₄), all four methods put the way from the gaseous precursor to the film too far uphill, by a mean 1.6 to 1.9 eV a molecule (47% to 57% of the mean size). Their spread doesn't show this error, and how it's shared among the steps is unknown.", "A random 75 early fragments were searched again, about three times as hard and from another seed. In rev-vdW-DF2 that found a state over 0.1 eV lower (3% of a mean formation energy) in 6 of them, by at most 0.8 eV. The larger ones among them had had about 50 to 65 starts on PET-MAD, where later ones have 112."], "first_starts_that_became_something_else_on_PET-MAD": {"AlF* + Cl*": 24}, "formation_energy_eV": {"reaction": "Al(solid) + HCl(g) + HF(g) → AlClF* + H2(g)", "rev-vdW-DF2": -4.07, "r²SCAN+rVV10": -4.3, "optB88-vdW": -4.28, "RPBE": -3.4, "range": "0.90 eV, 22% of their mean size (0.23 eV without RPBE)", "signs": "agree"}, "in_rev-vdW-DF2": {"bonded": "Al to 2 Al and 2 Ru; Cl to 1 Ru", "bonds_to_the_slab_Å": {"Al1–Ru(s)": [2.39, 2.98], "Al1–Al(s)": [3.07, 3.09], "Cl2–Ru(s)": [2.54]}, "own_bonds_Å": {"Al1–Cl2": 2.24, "Al1–F3": 1.67}, "bader_charge_e": 0.46, "bader_charges_e": {"Al1": 2.05, "Cl2": -0.71, "F3": -0.88}, "work_function_eV": {"clean": 4.91, "with_it": 5.54}, "d_band_centre_of_the_bonded_atoms_when_clean_eV": -0.83, "largest_move_of_a_slab_atom_Å": 0.14, "wavenumbers_cm-1": "14 41 52 120 168 186 246 386 798", "poses_and_their_eV_above_it_on_the_structures_mesh": [["Al to 2 Al and 2 Ru; Cl to 1 Ru", 0.0], ["Al to 2 Al and 2 Ru; F to 1 Al", 0.16]], "structure_Å": "Al1 0.00 0.00 2.17; Cl2 -1.29 -1.77 2.63; F3 0.46 0.58 3.66; Al(s) -2.05 0.75 -0.02; Al(s) 1.37 -1.67 -0.02; Ru(s) 0.54 0.79 -0.02; Ru(s) -1.25 -1.74 0.10"}, "run_times": ["a search for a fragment's poses with the learned potential PET-MAD (67 atoms): 244 s on 16 vCPUs (AMD EPYC).", "relaxations with a learned potential, and not DFT (67 atoms): 12 s on one shared H100.", "rev-vdW-DF2 relaxation of a slab, 6 runs (64 to 67 atoms): 22 to 209 s each on 16 vCPUs (AMD EPYC, Intel Xeon).", "rev-vdW-DF2 single point on a slab, with a search for lower electronic states, 3 runs (64 to 67 atoms): 40 to 566 s each on 16 vCPUs (AMD EPYC, Intel Xeon).", "r²SCAN+rVV10 single point on a slab, with a search for lower electronic states, 2 runs (64 to 67 atoms): 60 to 77 s each on 16 vCPUs (AMD EPYC).", "optB88-vdW single point on a slab, with a search for lower electronic states, 2 runs (64 to 67 atoms): 61 to 111 s each on 16 vCPUs (Intel Xeon).", "RPBE single point on a slab, with a search for lower electronic states, 2 runs (64 to 67 atoms): 22 to 26 s each on 16 vCPUs (AMD EPYC, Intel Xeon).", "rev-vdW-DF2 force constants of an adsorbate by finite differences in the DFT code (67 atoms): 247 s on 16 vCPUs (AMD EPYC)."]}